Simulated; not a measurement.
{"formula": "Hf(HPO4)2·H2O", "space_group": "P2_1/c", "property": "point defect", "of": {"defect": "Cl on O's site", "site": ["O", "4e", 0.2719, 0.722, 0.7658]}, "method": {"name": "DD-RSH-CAM supercell at one k-point, with the atoms held where r²SCAN+rVV10 left them after a search in PBEsol, and corrected for its size", "program": "VASP 6.6.1, with our DFT code for the band gap and the permittivities, and pydefect 0.10.1 for the correction", "known_error": "Seventeen donors' levels were 0.19 eV from measured ones on average, but the six deeper than 0.1 eV were 0.4 off and the worst 1.7."}, "notes": ["Only the nearest neighbours are listed, so longer bonds may be left out.", "The remaining notes are on the crystal's structure and ground state.", "The gap in r²SCAN+rVV10 is typically 20 to 30% too narrow, by our tests."], "caution": "Some of these results are doubtful; see the notes after them.", "structure": {"cell": {"a": 8.872, "b": 5.125, "c": 16.065, "beta": 111.76}, "sites": [["Hf", "4e", 0.2412, 0.2498, 0.4892], ["H", "4e", 0.16, 0.1012, 0.2437], ["H", "4e", 0.2073, 0.6189, 0.2508], ["H", "4e", 0.3251, 0.77, 0.3305], ["H", "4e", 0.4286, 0.7416, 0.7302], ["P", "4e", -0.0057, 0.7502, 0.3845], ["P", "4e", 0.4779, 0.757, 0.6074], ["O", "4e", 0.0476, 0.0296, 0.9112], ["O", "4e", 0.0933, 0.2416, 0.7207], ["O", "4e", 0.1243, 0.1554, 0.5737], ["O", "4e", 0.138, 0.5642, 0.9068], ["O", "4e", 0.2719, 0.722, 0.7658], ["O", "4e", 0.3336, 0.5785, 0.5622], ["O", "4e", 0.3704, 0.1668, 0.908], ["O", "4e", 0.437, 0.0377, 0.5737], ["O", "4e", 0.4769, 0.2459, 0.7893]], "relaxed_in": "r²SCAN+rVV10", "starting_structure": "a calculated one from the Materials Project"}, "values": {"host_band_gap_eV": 10.51, "stable_charges": [1, -1], "transition_levels": [{"charges": "+1/-1", "above_valence_band_eV": 6.29, "below_conduction_band_eV": 4.22}]}, "ground_state": {"method": "r²SCAN+rVV10", "program": "our DFT code", "energy_above_hull_meV_per_atom": 0, "magnetic_order": "none"}, "notes_on_the_results": {"notes": ["Charges from +1 to −1 were calculated, in a supercell of 128 atoms whose images lie 10.2 Å apart. There, at one mean-value k-point, away from Γ, VASP relaxed 14 defect structures with PBEsol, and then, with r²SCAN+rVV10, the best at each charge that the defect held. A relaxation stops, often at its first step in the second functional, once it is predicted to gain under 4 meV more in the first or 8 meV in the second, and that gain is counted. One that runs out of steps may have up to 50 meV left. The size correction (after Kumagai and Oba) uses a static permittivity of 5.3 to 7.5 by axis. Of three sites it is on the one that is lowest at a charge of +1, by 1.10 and 1.10 eV in PBEsol. Its other charges were started only there, and on another site its levels may differ. Of the nine sites that O has, only three were calculated.", "VASP then ran DD-RSH-CAM on three of the defect's structures and on the perfect cell, with the atoms held. Those are the states that were stable in r²SCAN or might become so, and the hybrid hasn't tested any other charge. The valence-band top is the perfect cell's highest level, moved by r²SCAN's step from its k-point to the true top, and the gap of 10.5 eV is DD-RSH-CAM's by our DFT code. These values leave out spin–orbit coupling, which narrows the ground state's gap by 0.05 eV. DD-RSH-CAM's share of exact exchange falls from 100% at short range to 37% at long range, which is the inverse of the crystal's electronic permittivity, and is half way between at 0.4 Å. Where a band edge is made of d levels whose shell isn't full, DD-RSH-CAM's gap can be far too wide: by 1 to 3 eV in the monoxides from MnO to NiO (Liu et al., 2020, J. Phys.: Condens. Matter 32, 015502). In our tests it is 0.7 eV too wide in TiO₂, whose shell is empty, and in LiCoO₂, whose cobalt has no moment, it is 6.5 eV where HSE06 gives 4.2.", "As the Fermi level rises through the gap, the defect's charge goes from +1 to −1. (+1/−1) lies 6.29 eV above the valence-band top and 4.22 eV below the conduction-band bottom. It takes more than one electron at once (negative U), and there the charge 0 lies 1.85 eV higher.", "Counting from the valence-band top, the study from r²SCAN+rVV10's energies, in HSE06's gap of 7.7 eV, has (+1/−1) at 4.33 eV. That puts (+1/−1) 3.35 eV below HSE06's conduction-band bottom.", "At a charge of +1, it has 4 H at 1.86 to 2.15 Å, where O had 4 H at 0.97 to 1.90 Å, and 3 H atoms have moved 1.1 to 1.2 Å off their sites. At a charge of −1, it has 2 H at 1.82 Å, where O had 4 H at 0.97 to 1.90 Å (of which 2 H are now 2.26 to 3.01 Å away), and lies 0.4 Å off the site, and 2 H atoms have moved 1.7 to 2.3 Å off their sites.", "At a charge of +1, DD-RSH-CAM leaves a force of 1.8 eV/Å, net of any in the perfect cell, on an atom, so that state might gain up to some tenths of an eV by relaxing."]}, "run_times": {"this_property": ["Our DFT code, r²SCAN DFPT permittivity and Born charges with their ground state (64 atoms, 18 k-points, further k-points of its own for the field's response): 27 s on 16 vCPUs (AMD EPYC).", "Our DFT code, RPA@r²SCAN dielectric matrix at one q-point with its ground state (64 atoms, 2 k-points, 2,830 empty bands, 100 eV screening cutoff): 3.2 min on 16 vCPUs (AMD EPYC).", "Our DFT code, DD-RSH-CAM single point (64 atoms, 8 k-points): 2.8 min on 16 vCPUs (AMD EPYC).", "Our DFT code, DD-RSH-CAM's screened stand-in single point with band energies (64 atoms, 8 k-points, bands at 1 k-point): 4.4 min on 16 vCPUs (AMD EPYC).", "Our DFT code, r²SCAN single point, 2 runs (64 atoms): 12 s (18 k-points) and 21 s (60 k-points) on 16 vCPUs (AMD EPYC).", "Our DFT code, r²SCAN single point with band energies, 3 runs (64 atoms): from 10 s (30 k-points, bands at 4 k-points) to 25 s (18 k-points, bands at 21 k-points) on 16 vCPUs (AMD EPYC), summing to 55 s.", "Our DFT code, HSE06 single point with band energies (64 atoms, 8 k-points, bands at 1 k-point): 4.8 min on 16 vCPUs (AMD EPYC).", "Our DFT code, r²SCAN DFPT Γ-point phonons, permittivity and Born charges with their ground state (64 atoms, 18 k-points): 85 min on 16 vCPUs (AMD EPYC).", "pydefect, finite-size charge corrections, 17 runs: 2 to 3 s each on 4 vCPUs, summing to 39 s.", "Its runs, timed or not, include those on the perfect crystal, and the semilocal search for the defect's structures."]}}